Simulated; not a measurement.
{"formula": "SiC", "space_group": "P6_3mc", "property": "band gap under pressure", "method": {"name": "r²SCAN, from cells of slightly less and more volume with the shape and atoms relaxed, at 0 K", "program": "our DFT code", "known_error": "In our tests of r²SCAN on nine mostly stiff crystals without moments, the gap's dE/d ln V was on average 1.0 eV from the measured one and its dE/dP 7 meV per GPa, though a soft crystal's error per GPa can be many times that."}, "notes": ["The remaining notes are on the crystal's structure and ground state.", "The gap in r²SCAN is typically 20 to 30% too narrow, by our tests."], "caution": "The crystal's structure or ground state is in some doubt; see the notes after the results.", "values": {"gap_slope_with_pressure_meV_per_GPa": -6.7, "gap_slope_with_log_volume_eV": 1.52, "least_direct_gap_slope_with_log_volume_eV": -2.28, "hydrostatic_bulk_modulus_GPa": 228}, "measured": ["Measured on SiC (zinc-blende (B3, 3C), F-43m): bulk modulus 228 GPa (powder, 300 K, in situ synchrotron XRD).", "Measured on SiC (β, F-43m): bulk modulus 220 GPa.", "Measured on SiC (3C, F-43m): pressure slope of the gap -3.4 meV/GPa (indirect gap, linear coefficient, optical absorption).", "Measured on SiC (3C, F-43m): pressure slope of the gap -3.4 meV/GPa (from re-analysis of measured pressure data)."], "structure": {"cell": {"a": 3.075, "c": 5.048}, "sites": [["Si", "2b", "1/3", "2/3", 0], ["C", "2b", "1/3", "2/3", 0.3758]], "relaxed_in": "r²SCAN", "starting_structure": "a measured one from the Crystallography Open Database"}, "ground_state": {"method": "r²SCAN", "program": "our DFT code", "energy_above_hull_meV_per_atom": 0, "band_gap_eV": 2.65, "magnetic_order": "none"}, "notes_on_the_results": {"notes": ["With 2% less and more volume (steps of 0.02 in ln V), and the shape and atoms relaxed, the pressure changes by +4.74 and −4.38 GPa, which is a bulk modulus of 228 GPa. Each 1% of volume changes a by 0.33% and c by 0.34%.", "The r²SCAN gap changes by −31 meV when squeezed and by +30 meV when stretched, so dE/d ln V is 1.52 eV and dE/dP is −6.7 meV per GPa.", "The least direct gap changes by +46 meV when squeezed and by −45 meV when stretched, so its dE/d ln V is −2.28 eV and its dE/dP is 10.0 meV per GPa.", "The remaining notes are on the crystal's structure and ground state.", "Another structure of this formula is level with the crystal within the error of its estimate. The estimate rests on a stored DFT result in VASP's r²SCAN, shifted by a fit to the scale of our DFT code's r²SCAN. Only the shift depends on a structure that a learned potential relaxed."]}, "run_times": {"this_property": ["Our DFT code, r²SCAN relaxation in a fixed cell, 5 runs (4 atoms, 1,152 k-points): from 2 s (1 step) to 4 s (3 steps) on 4 vCPUs (AMD EPYC), summing to 16 s.", "Our DFT code, r²SCAN single point with band energies, 3 runs (4 atoms, 320 k-points, bands at 65 k-points): 1 s each on 4 vCPUs (AMD EPYC), summing to 3 s.", "Together these used 76 vCPU-seconds."]}}